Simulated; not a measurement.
{"formula": "CsRb3S2", "space_group": "P-4m2", "property": "effective masses", "method": {"name": "r²SCAN+rVV10 without spin–orbit coupling or phonons, as the bare bands' conductivity masses, averaged over each edge's carriers at 300 K", "program": "The DFT code and BoltzTraP2 26.3.1", "known_error": "We have no test on bands as narrow as its holes', whose masses depend strongly on the functional, and whose real carriers often hop as small polarons, while in our tests the electrons' masses of 12 semiconductors were 8% off HSE06's."}, "notes": ["A carrier's mass is the harmonic mean over directions.", "The distance to the next band is the least at one k-point, among the states within 0.1 eV of the edge.", "The remaining notes are on the crystal's structure and ground state.", "The gap in r²SCAN+rVV10 is typically 20 to 30% too narrow, by our tests."], "structure": {"cell": {"a": 5.521, "c": 7.806}, "sites": [["Cs", "1a", 0, 0, 0], ["Rb", "1b", 0.5, 0.5, 0], ["Rb", "1c", 0.5, 0.5, 0.5], ["Rb", "1d", 0, 0, 0.5], ["S", "2g", 0, 0.5, 0.2579]], "relaxed_in": "r²SCAN+rVV10", "starting_structure": "a calculated one from the Open Quantum Materials Database"}, "values": {"electron_mass_mₑ": 0.36, "electron_masses_by_direction_mₑ": {"in the ab plane": 0.36, "along c": 0.37}, "electron_density_of_states_mass_mₑ": 0.36, "effective_density_of_conduction_states_at_300_K_per_cm3": 5.4e+18, "conduction_bottom_at": "Γ", "distance_to_the_next_conduction_band_eV": 0.77, "hole_mass_mₑ": 3.1, "hole_masses_by_direction_mₑ": {"in the ab plane": 4.0, "along c": 2.2}, "hole_density_of_states_mass_mₑ": 3.1, "effective_density_of_valence_states_at_300_K_per_cm3": 1.4e+20, "valence_top_at": "M", "distance_to_the_next_valence_band_eV": 0.01}, "ground_state": {"method": "r²SCAN+rVV10", "program": "dft", "energy_above_hull_meV_per_atom": 22, "magnetic_order": "none"}, "run_times": {"this_property": ["r²SCAN+rVV10 single point with band energies, 3 runs (6 atoms, 36 k-points): from 12 s (bands at 32 k-points) to 18 s (bands at 97 k-points) on 4 vCPUs (Intel Xeon), summing to 44 s.", "r²SCAN+rVV10 single point with band energies, 3 runs (6 atoms, 36 k-points): from 8 s (bands at 171 k-points) to 12 s (bands at 320 k-points) on 16 vCPUs (Intel Xeon), summing to 32 s.", "BoltzTraP2, band interpolation and Boltzmann transport (6 atoms, 6 bands, 306 irreducible k-points): 9 s on 4 vCPUs (Intel Xeon).", "Together these used 12 vCPU-minutes."]}}